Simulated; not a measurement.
{"formula": "CaSc2SiN4", "space_group": "Cmcm", "property": "orbital make-up of the electronic states", "method": {"name": "r²SCAN, with Löwdin's projections of the states", "program": "our DFT code", "known_error": "In our tests on 61 crystals, our DFT code and VASP agreed within 0.05 eV on a centre and 1 point on a share nine times in ten, but another choice of orbitals often changes a share by 10 to 60% of itself, and typically moves a centre by 0.1 eV, or by 0.3 for an early metal's d and 0.7 for a metal's p."}, "notes": ["Our DFT code projects the states on free atoms' orbitals, made orthogonal by Löwdin's method, and our own script averages over energy, so counts and shares are approximate.", "A shell's centre is the mean energy of the middle 80% of its filled states, over all its element's atoms, and its marks are the means around their 10% and 90% points. Its count includes its share of the bonds, so a formally empty shell has one too.", "What a shell has below the lowest energy that is counted, as in the 2s bands of N, O and F, is left out, so its count can be short.", "Energies are from the valence-band top, and states are counted down to −12 eV. A shell may have gaps between its marks, so its centre is a mean and needn't be a level. Weight in a distant band can pull a mark far out, and the centre too.", "The shares of the highest filled and the lowest empty state are means over any states that are degenerate with them. Those within 0.3 eV can differ, since a flatter band nearby can outweigh that state.", "The rest of the states lies in shells that aren't named, such as most elements' outer s, or in no orbital, as between the atoms. Most metals' empty p shells aren't projected on, so their neighbours' counts and shares take in part of that weight.", "The empty d shell of Ca is projected on for the shares, and not for the counts.", "The d shells of Ca and Sc are wide enough to take in part of the neighbours' states, so their weight in the filled states can be too high.", "The remaining notes are on the crystal's structure and ground state.", "The gap in r²SCAN is typically 20 to 30% too narrow, by our tests."], "structure": {"cell": {"a": 3.125, "b": 11.001, "c": 11.002}, "sites": [["Ca", "4c", 0, 0.0988, 0.25], ["Sc", "8f", 0, 0.3694, 0.0365], ["Si", "4c", 0, 0.8279, 0.25], ["N", "4a", 0, 0, 0], ["N", "4c", 0, 0.4155, 0.25], ["N", "8f", 0, 0.2588, 0.6219]], "relaxed_in": "r²SCAN", "starting_structure": "a calculated one from the Alexandria database"}, "values": {"filled_shells": {"Sc 3d": {"electrons_per_atom": 1.4, "centre_eV": -2.36, "lower_mark_eV": -4.7, "upper_mark_eV": -1.0}, "Si 3p": {"electrons_per_atom": 1.1, "centre_eV": -4.79, "lower_mark_eV": -6.9, "upper_mark_eV": -3.3}, "N 2p": {"electrons_per_atom": 4.4, "centre_eV": -2.56, "lower_mark_eV": -5.2, "upper_mark_eV": -0.9}}, "shares_within_0.3_eV_of_the_valence_band_top_percent": {"N 2p": 90, "Sc 3d": 4, "Ca 3d": 3, "the rest": 3}, "shares_within_0.3_eV_of_the_conduction_band_bottom_percent": {"Sc 3d": 56, "Ca 3d": 28, "N 2p": 5, "Si 3p": 4, "the rest": 6}, "shares_of_the_highest_filled_state_percent": {"N 2p": 94, "Ca 3d": 3, "the rest": 2}, "shares_of_the_lowest_empty_state_percent": {"Sc 3d": 56, "Ca 3d": 30, "Si 3p": 4, "N 2p": 2, "the rest": 7}}, "ground_state": {"method": "r²SCAN", "program": "our DFT code", "energy_above_hull_meV_per_atom": 96, "magnetic_order": "none"}, "run_times": {"this_property": ["Our DFT code, r²SCAN single point with density of states, 2 runs (16 atoms, 192 k-points, 1,620-point k-mesh for the density of states): 24 to 26 s each on 16 vCPUs (AMD EPYC).", "Of these, the runs added for the analysis of the shells (methods run: r²SCAN) used 6.4 vCPU-minutes.", "Of these, the runs added for the analysis of the band edges (methods run: r²SCAN) used 6.9 vCPU-minutes.", "A calculation may also rest on runs that weren't added for it."]}}